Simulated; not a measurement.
{"formula": "LuAu2", "space_group": "I4/mmm", "property": "relaxed structure and ground state", "method": {"name": "HSEsol", "program": "dft", "in_general": "The crystal is relaxed with density functional theory in a plane-wave PAW code, using HSEsol, a hybrid of PBEsol with a quarter of exact exchange at short range, with spin. DFT starts from a learned potential's guess (PET-MAD or PET-OMat) where that lies near the starting structure, and from the starting structure too where the guess goes far. A few collinear magnetic orders are tried wherever a moment survives, and the relaxation keeps the starting symmetry unless such an order lowers it. All this is at 0 K, for perfectly ordered crystals, without zero-point energy, spin–orbit coupling, a Hubbard U or long-range dispersion forces. Here r²SCAN relaxes each crystal first and searches its magnetic orders. HSEsol then relaxes it again on a coarser k-mesh, and its energy is corrected to the usual mesh by the change that r²SCAN shows between the two. In HSE06, where we tested it, that leaves an error of about 2 meV per atom in an insulator, and up to 20 in a metal. Where both functionals give a crystal no moments and a gap of over 0.15 eV, and r²SCAN shows that the coarser mesh displaces its structure, that is corrected in the same way.", "caveats": ["HSEsol keeps HSE06's screening length, which HSE06's authors chose partly by its agreement with 13 solids' measured band gaps."]}, "notes": ["HSEsol began from r²SCAN's result, and ran on a coarser k-mesh. Its energy is corrected to the usual mesh by the change that r²SCAN shows between the two, which in a metal leaves it uncertain by 5 to 20 meV per atom."], "values": {"volume_Å3_per_atom": 19.36, "density_g_per_cm3": 16.27, "formation_energy_eV_per_atom": -0.894, "band_gap_eV": 0.0, "magnetic_order": "none"}, "structure": {"cell": {"a": 3.616, "c": 8.881}, "sites": [["Lu", "2a", 0, 0, 0], ["Au", "4e", 0, 0, 0.3348]], "relaxed_in": "HSEsol", "starting_structure": "a calculated one from the Materials Project", "before_relaxation": {"space_group": "I4/mmm", "cell": {"a": 3.645, "c": 8.897}, "sites": [["Lu", "2a", 0, 0, 0], ["Au", "4e", 0, 0, 0.3361]]}}, "notes_on_the_results": {"notes": ["Relaxed LuAu₂: space group I4/mmm, 3 atoms in the primitive cell, 19.36 Å³ per atom, 16.27 g/cm³", "Neighbours: Lu has 10 Au (8 at 2.95 and 2 at 2.97 Å) and 4 Lu at 3.62 Å. Au has 5 Au (1 at 2.93 and 4 at 2.97 Å) and 5 Lu (4 at 2.95 and 1 at 2.97 Å).", "Formation energy: −0.894 eV per atom, from hcp Lu (space group P6_3/mmc, ferromagnetic in the lowest state that our search found in HSEsol, unlike the real metal) and fcc Au (space group Fm-3m).", "Magnetism: no moments. No lower state with moments came from a search in r²SCAN.", "r²SCAN had relaxed the crystal to 19.79 Å³ per atom.", "Band gap (HSEsol): none, so it is a metal."]}, "run_times": {"this_calculation": ["r²SCAN single point, 6 runs (3 atoms): from 5 s (512 k-points, light settings) to 13 s (3,888 k-points) on 4 vCPUs, summing to 44 s.", "r²SCAN relaxation (3 atoms, 600 k-points, 5 steps): 10 s on 4 vCPUs (AMD EPYC).", "r²SCAN relaxation (3 atoms, 3,888 k-points, 4 steps): 9 s on 16 vCPUs (AMD EPYC).", "HSEsol relaxation (3 atoms, 432 k-points, 5 steps): 2.9 min on 16 vCPUs (Intel Xeon).", "Together these used 52 vCPU-minutes."]}}